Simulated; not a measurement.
{"title": "Electromigration: the electrons' wind on Ni as it jumps into a vacancy of Ni2Si", "method": "Plane-wave PAW DFT, at 570 eV with a Fermi–Dirac smearing of 0.1 eV and no spin–orbit coupling, in a cell of 96 sites at the cold lattice. r²SCAN relaxed this named jump's ends, from shaken starts, and its path, by a nudged elastic band of five images that also tried three routes to the side, and searched its start and top for lower electronic states. Other routes through the crystal weren't searched here. On a spline through that band, and with no further relaxation, 9 images gave self-consistent Hamiltonians on 5×5×5 k-points, which the program projected on s, p and d orbitals on 2×2×2. The highest energy is that of a parabola through the top three. The wind is from our own script, and not from that program. It sets each Hamiltonian into the infinite crystal, solves for the scattered waves at the Fermi level (broadened by 0.06 eV) to all orders, fills them as a current would with one relaxation time for all, and sums their work on the atom and its yielding neighbours. Between images it interpolates the Hamiltonians by a cubic, and takes more points of that wherever the force peaks. PBEsol, RPBE and LAK take the same path, scaled to each one's own volume of the crystal, and start from the same spin state. This is a jump in the bulk, whereas atoms in a thin line mostly move along its boundaries and faces. LAK's energies aren't given.", "our tests": "From cells of 64 sites to ones of 108 or 125, r²SCAN's K changed by 1 to 11% for the own atoms of Al, Cu and Mo, by 9 µΩ·cm (over half of a value near zero) for Rh's, and by 40% for Ni in NiAl. From about 100 sites to twice as many, it changed by 7% for that jump and by 4% for one of Al in CuAl2. Twice as many images changed it by 2% or less for Mn in Cu and Nb in Al3Nb, by 3 and 12 µΩ·cm (17% and nearly all, of values near zero) for Ir in IrAl and Rh in RhSi, and by 6 to 48% for Co in Cu, Rh, Ir, W and Co2Si, whose electronic state seems to switch on the way. A band of 11 images changed it by at most 5% in five crooked jumps, and twice the broadening raised Mo's by 11%. On unrelaxed jumps in PBEsol, a rough second route through the program's own linear response gave the force at the top within about 15% in Cu and Al and 35% in Mo. The single relaxation time is untested, and matters most where electrons and holes nearly cancel.", "lab check": "This method missed its lab check. Against 14 firmly measured effective charges times resistivities, nearly all in noble or simple metals, the main method had the wrong sign in 1 (sodium, whose cold cell distorted), and erred by a factor of 1.7 on average, with a wrong sign counted as tenfold. Against 14 less certain ones it had the wrong sign in 4, and the factor was 3.3. In transition metals its sign was wrong in 3 of 4. Most measurements include the direct force, and laboratories differ severalfold. We found none for Ru, Mo, Rh, Ir, W or a compound.", "host": {"formula": "Ni2Si", "structure": "δ phase", "space group": "Pnma (62)", "a, b and c in r²SCAN, Å": [4.929, 3.699, 7.012]}, "jump": {"sites": "from the Ni site 4c (number 1) to the Ni site 4c (number 2)", "length, Å": 2.56, "in units of a, b and c": [-0.13, 0.0, -0.35], "its path, in r²SCAN": "With its copies this jump leads only among a few sites, so it carries no matter by itself."}, "result": {"about": "K is the current's work over the whole jump, divided by the jump's length, the charge e and the current density. It's negative where the atom is pushed along the electrons' flow, towards the anode, and K over the metal's resistivity is the wind's part of this jump's effective charge Z*. The field's direct force isn't in it. An element's measured Z* combines all the jumps that carry it through the crystal, and a solute's also has the flow of vacancies around it.", "the wind's coefficient K, in µΩ·cm, for a current along the jump": {"r²SCAN": -236, "PBEsol": -230, "RPBE": -232, "LAK": -245}, "K with the Fermi level 0.05 eV lower and higher, in r²SCAN": [-264, -216], "direction": "As calculated, with the current along the jump, the wind pushes it along the electrons' flow in each method, and their range is 6% of their mean. K's real sign may be the opposite, since this method often had the wrong sign against the few, uncertain measurements in transition metals.", "the size of its mean force at 10 MA/cm², in r²SCAN, eV/µm": 0.24, "the highest energy over the start, with no current, eV": {"r²SCAN": 1.14, "PBEsol": 1.12, "RPBE": 0.97}, "rates": {"about": "The common logarithm of (kT/h) exp(−E/kT), per second, for this jump once the vacancy is there, with the highest energy as E. The prefactor is assumed, so it may be a power of ten or two off. In our tests, larger cells changed such barriers by up to 7%, or by up to about 2.5 powers of ten at 105 °C.", "105 °C": {"r²SCAN": -2.3, "PBEsol": -2.0, "RPBE": -0.0}, "400 °C": {"r²SCAN": 4.6, "PBEsol": 4.8, "RPBE": 5.9}}, "the highest energy over the end, for the jump back, eV": {"r²SCAN": 1.13, "PBEsol": 1.05, "RPBE": 0.96}}, "along the path, in r²SCAN": {"the atom's progress along the jump at each image, Å": [0.17, 0.42, 0.7, 1.01, 1.33, 1.65, 1.98, 2.29, 2.52], "energy at each image, eV": [0.0, 0.11, 0.35, 0.71, 1.06, 1.1, 0.68, 0.16, 0.01], "K in each stretch between images, µΩ·cm": [-188, -213, -254, -302, -373, -354, -219, -70], "its nearest atoms in r²SCAN, Å": {"at the start": ["2 Si at 2.36", "2 Si at 2.43", "1 Ni at 2.51", "1 Si at 2.51", "1 Ni at 2.53", "2 Ni at 2.55", "2 Ni at 2.62", "1 Ni at 2.73"], "at the top": ["2 Si at 2.19", "1 Si at 2.24", "1 Ni at 2.39", "1 Ni at 2.40", "1 Ni at 2.48"]}, "the whole defect's resistivity, µΩ·cm per at.%": {"by our script, with Ziman's formula, along the jump": {"at the start": 15.5, "at the middle image": 29.9}, "at the start, as a mean over directions": {"by that formula": 11.8, "by the program's own solver, in r²SCAN": 10.3}}}, "series": ["The electrons' wind on the host atoms in conductors for wiring"], "structures, in r²SCAN": {"crystal": {"primitive vectors, Å": [[0.0, -3.699, 0.0], [-4.9287, 0.0, 0.0], [0.0, 0.0, -7.0117]], "atoms, Å": ["Si -1.0332 -2.7742 -6.2098", "Si -3.8955 -0.9247 -0.8019", "Si -3.4975 -2.7742 -4.3077", "Si -1.4312 -0.9247 -2.7039", "Ni -0.2097 -2.7742 -1.4455", "Ni -4.719 -0.9247 -5.5661", "Ni -2.6741 -2.7742 -2.0603", "Ni -2.2546 -0.9247 -4.9514", "Ni -0.8422 -2.7742 -3.9257", "Ni -4.0865 -0.9247 -3.086", "Ni -3.3066 -2.7742 -6.5918", "Ni -1.6221 -0.9247 -0.4198"], "supercell, in primitive vectors": [[-2, 0, -1], [2, 0, -1], [0, -2, -1]]}, "the jump's two sites, Å": [[-0.2097, -2.7742, -1.4455], [-0.8422, -2.7742, -3.9257]], "the atom and its nearest at the start, from its first site": ["Ni -0.023 0 -0.166", "Si 1.223 -1.84 0.636", "Si 1.223 1.839 0.636", "Si -1.205 1.77 -1.348", "Si -1.206 -1.77 -1.348", "Si -0.789 0 2.219", "Ni -2.484 -0.001 -0.636", "Ni 2.46 -0.001 -0.651", "Ni -1.372 -1.83 0.982", "Ni -1.372 1.829 0.982", "Ni 1.058 -1.881 -1.63", "Ni 1.059 1.881 -1.63", "Ni 1.818 0 1.848", "Si 1.432 0 -2.829", "Ni 0.425 -1.846 2.887", "Ni 0.425 1.848 2.887", "Ni -3.07 0.001 1.866", "Ni 0.009 3.71 -0.013", "Ni 0.009 -3.711 -0.013"], "the atom and its nearest at the top, from its first site": ["Ni -0.154 0 -1.526", "Si -1.214 -1.901 -1.281", "Si -1.214 1.901 -1.282", "Si 1.648 0 -2.851", "Ni 1.184 -1.983 -1.646", "Ni 1.185 1.983 -1.646", "Ni -2.456 -0.001 -0.613", "Ni 2.36 -0.001 -0.572", "Si 1.143 1.757 0.616", "Si 1.143 -1.758 0.617", "Si -0.76 0 -4.653", "Ni 0.431 -1.876 -4.098", "Ni 0.431 1.877 -4.098", "Ni -2.022 -1.829 -3.492", "Ni -2.022 1.831 -3.493", "Ni -1.357 1.817 1.017", "Ni -1.358 -1.819 1.017", "Si -3.297 0 -2.847", "Si -0.807 0 2.269", "Ni -0.629 -3.732 -2.489", "Ni -0.628 3.732 -2.49"]}, "run_times": ["r²SCAN relaxation of the perfect crystal (12 atoms): 24 s on 8 vCPUs (AMD EPYC).", "r²SCAN relaxations and nudged elastic band in the DFT code (95 atoms): 2,592 s on 16 vCPUs (AMD EPYC).", "r²SCAN single points along a jump, with their models in local orbitals, in the DFT code (95 atoms): 1,814 s on 32 vCPUs (AMD EPYC).", "PBEsol stresses of the perfect crystal, for its volume, in the DFT code (12 atoms): 58 s on 8 vCPUs (AMD EPYC).", "PBEsol single points along a jump, with their models in local orbitals, in the DFT code (95 atoms): 1,443 s on 32 vCPUs (AMD EPYC).", "RPBE stresses of the perfect crystal, for its volume, in the DFT code (12 atoms): 58 s on 8 vCPUs (AMD EPYC).", "RPBE single points along a jump, with their models in local orbitals, in the DFT code (95 atoms): 1,204 s on 32 vCPUs (AMD EPYC).", "LAK stresses of the perfect crystal, for its volume, in the DFT code (12 atoms): 73 s on 8 vCPUs (AMD EPYC).", "LAK single points along a jump, with their models in local orbitals, in the DFT code (95 atoms): 2,705 s on 32 vCPUs (AMD EPYC 9755).", "r²SCAN residual resistivity in the DFT code (95 atoms): 267 s on 16 vCPUs (AMD EPYC)."]}